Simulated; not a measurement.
{"material": "amorphous SiO₂/largely crystalline HfO₂ with an oxide layer of 75% Ti and 25% Yb", "family": "dipole layers between amorphous silica and largely crystalline hafnia", "design": {"dopant": "Ti", "codopant": "Yb", "share": 25}, "added_cations_1e14_per_cm2": {"Ti": 5.44, "Yb": 1.81}, "method": "Learned potentials made this structure. NEP89 quenched the two films, and PET-MAD relaxed them, and then, with every mass set to 25 u, melted the middle of the stack at 5000 K, held it at 3200 K for 4.5 ps, cooled it to 1400 K in 9 ps and then to 100 K, and relaxed it. r²SCAN in VASP at 420 eV (PAW, Γ point, dipole correction) then relaxed it for up to 12 steps, towards 0.12 eV/Å. Atoms tagged 0 stayed where the potentials put them, and those tagged 2 moved as one body. A threshold shift is the vacuum step of a blank, which is the same stack with a layer of HfO₂, less this stack's. The learned potential is poor for open 4f shells, so it melted Lu in place of Yb, and only the DFT relaxation tells the two apart. There Yb is trivalent, with its 4f electrons held in the core, so their levels are left out of the gap. Our DFT code has no PAW file of Eu, Gd or Yb with 4f in the core, so VASP calculated these cells. The undoped ones are our DFT code's.", "check_against_measurements": "This method missed its check: for six elements, differences between mean shifts were 0.32 V off, where 0.25 was allowed and predicting no change gives 0.44. That supports a large change's direction, and not its size. The other quantities are unchecked. Measured with Ti alone, in other stacks: about +0.25 V for 1 nm of its oxide (Maeng et al., Applied Physics Letters 96, 082905, 2010). No measured shift was compared for Yb.", "limits": "There is no silicon channel, gate metal or fixed charge, and the layer was put at the interface by hand. The potentials have no explicit long-range electrostatics. PET-MAD's energies favour large dipoles more than r²SCAN's do, so it probably exaggerates differences between layers. The slab's free faces can set its gap. The melt's height is fixed by an assumed volume for each oxide, which the added thickness mostly repeats.", "note": "This is one small glass. Its step scatters from glass to glass by 0.6 to 1.2 V, depending on the layer, so only the mean of many is a prediction. A state's shares are of its weight inside VASP's PAW spheres, and another division would give other shares.", "zero_of_the_shifts": "The blank only adds HfO₂ to HfO₂, which should shift nothing, yet its vacuum step lies 0.26 ± 0.05 V from that of the stack with no layer, for an unknown cause. So the zero of these shifts is unsure by about that much, and those from the blank were mostly more negative than the measured ones. This layer's mean shift is negative from the blank and positive from the stack with no layer, so the calculation doesn't show which way it moves a threshold.", "threshold_shift_of_all_cells_V": {"mean": -0.087, "standard_error": 0.07, "cells": 126, "mean_from_the_stack_with_no_layer": 0.182}, "r2SCAN": {"vacuum_step_hafnia_less_silica_eV": -1.738, "slab_gap_eV": 2.975, "highest_filled_state_shares": {"O": 0.9, "Si": 0.0, "Hf": 0.1, "Ti": 0.01, "Yb": 0.0}, "lowest_empty_state_shares": {"O": 0.1, "Si": 0.01, "Hf": 0.03, "Ti": 0.86, "Yb": 0.01}, "threshold_shift_V": 0.145, "largest_force_left_eV_per_angstrom": 0.086, "dopants": {"Ti": {"effective_coordination_number": 4.32, "oxygen_bond_angstrom": 1.878, "share_of_its_oxygens_on_Si": 0.42, "share_of_its_oxygens_on_Hf": 0.54}, "Yb": {"effective_coordination_number": 5.52, "oxygen_bond_angstrom": 2.199, "share_of_its_oxygens_on_Si": 0.64, "share_of_its_oxygens_on_Hf": 0.27}}, "Si_O_Si_bridges": 40, "oxygens_on_one_Si": 16, "O_O_bonds": 0}, "structure_from_the_learned_potentials": {"cell_angstrom": [10.5, 10.5, 29.0], "elements": "O O O Si O O Si O O Si Si Si O O Si Si O Si O Si O Si Si Si O O Si O Si O O O Si Si O O Si O O Si O O Si O O O O O O O O O O Si O Si Si O O Si O O O O O O O O Si O O O O O O O Hf Hf Hf Hf Hf Hf O Hf O Hf O O O O Hf O Hf O O O Hf O O Hf O O O O O O Hf Hf O O O O Hf Hf O O O O O O O O O O Hf O O O O O Hf Hf Hf Hf O Hf O Hf O O O O O Hf Ti Ti O O Yb O O O O Ti O Yb O O Ti Ti O O O O Ti O O", "tags": "10010000100000111011110111110010001010000100001011110011000110000111010121122221211111121222112222112211111121212121211121222121221122221212122111111111111111111111111", "positions_angstrom": [[2.037, 10.417, 13.059], [1.394, 6.51, 7.504], [8.62, 4.161, 5.247], [0.68, 5.941, 12.528], [8.257, 10.079, 8.786], [5.277, 7.773, 5.719], [3.845, 8.242, 6.286], [9.301, 0.424, 6.685], [2.92, 8.32, 11.536], [4.896, 7.31, 8.997], [1.675, 0.043, 8.872], [8.517, 4.153, 8.375], [9.757, 8.275, 7.418], [2.667, 0.768, 7.835], [7.328, 9.063, 9.938], [8.999, 1.414, 14.382], [6.686, 0.065, 16.596], [6.628, 7.547, 6.572], [4.189, 6.44, 10.144], [1.838, 9.541, 11.62], [4.191, 2.115, 10.156], [5.86, 6.296, 16.513], [4.367, 3.67, 6.29], [7.19, 0.368, 12.534], [4.893, 5.748, 15.312], [8.116, 7.657, 10.196], [9.185, 6.453, 10.315], [1.889, 5.846, 11.419], [2.022, 5.938, 6.122], [6.277, 7.185, 8.139], [7.482, 9.852, 11.347], [3.202, 4.806, 6.155], [3.911, 0.792, 6.825], [8.727, 9.536, 7.336], [6.401, 2.77, 9.823], [3.847, 7.892, 7.89], [2.839, 0.319, 14.422], [3.892, 2.138, 5.867], [4.679, 3.568, 7.879], [0.535, 7.675, 8.225], [0.061, 2.708, 6.416], [4.4, 0.355, 14.123], [7.195, 4.681, 5.917], [7.486, 8.92, 6.505], [1.434, 8.998, 8.468], [0.747, 5.16, 5.405], [2.35, 9.518, 15.356], [3.81, 9.864, 6.044], [0.011, 6.96, 9.552], [7.818, 2.126, 15.273], [5.712, 8.678, 9.795], [2.971, 4.246, 14.427], [7.202, 4.192, 7.455], [10.064, 4.243, 6.066], [6.521, 7.665, 16.012], [3.281, 6.712, 11.526], [5.148, 2.332, 8.807], [7.341, 6.294, 5.856], [0.371, 0.977, 8.671], [5.422, 2.547, 11.18], [2.131, 0.061, 10.413], [2.702, 7.331, 5.532], [9.688, 4.899, 7.518], [8.979, 2.593, 8.491], [5.714, 4.137, 5.439], [0.604, 4.643, 13.506], [5.081, 3.751, 12.204], [8.511, 5.069, 9.729], [9.943, 1.676, 7.54], [4.006, 6.289, 12.913], [5.21, 1.019, 7.821], [5.988, 1.357, 12.114], [9.984, 0.878, 23.753], [1.886, 0.429, 17.709], [1.79, 2.735, 18.895], [1.235, 3.272, 21.737], [2.987, 4.689, 22.218], [1.235, 2.026, 23.325], [8.241, 7.271, 23.328], [0.224, 3.916, 18.501], [6.487, 4.69, 22.218], [8.127, 2.437, 19.692], [7.977, 0.567, 18.866], [8.304, 5.893, 19.365], [4.474, 9.343, 18.164], [2.899, 2.214, 17.203], [4.044, 1.628, 18.978], [8.246, 8.52, 21.746], [6.966, 5.098, 16.674], [1.236, 5.799, 21.938], [9.988, 9.935, 22.231], [1.238, 8.521, 21.745], [1.265, 0.842, 19.603], [8.681, 8.668, 17.592], [9.991, 8.567, 23.708], [2.986, 8.569, 23.701], [8.236, 2.024, 23.323], [2.984, 3.322, 23.693], [7.013, 7.407, 19.548], [3.148, 5.692, 18.341], [9.985, 3.32, 23.698], [4.736, 0.551, 21.934], [9.335, 5.77, 17.652], [9.641, 4.557, 20.107], [6.282, 9.686, 20.026], [2.508, 9.796, 20.122], [5.782, 0.577, 18.458], [5.063, 8.042, 19.585], [4.738, 5.803, 21.93], [6.26, 1.845, 20.183], [6.484, 3.32, 23.689], [3.154, 7.287, 19.667], [2.984, 9.937, 22.227], [8.36, 9.139, 19.484], [2.991, 6.126, 23.746], [6.761, 4.489, 19.948], [8.238, 0.547, 21.939], [4.48, 1.038, 16.589], [1.213, 5.748, 18.8], [5.462, 2.977, 14.898], [2.986, 0.881, 23.749], [1.063, 8.42, 17.836], [1.234, 0.549, 21.94], [4.734, 3.277, 21.735], [6.486, 9.938, 22.227], [10.095, 2.021, 19.706], [6.488, 6.127, 23.746], [8.816, 3.26, 17.822], [8.242, 3.272, 21.737], [8.239, 5.8, 21.934], [7.858, 9.106, 15.799], [4.941, 3.337, 19.554], [4.735, 2.027, 23.319], [4.739, 7.273, 23.325], [9.987, 6.125, 23.751], [9.988, 4.687, 22.223], [10.267, 9.828, 20.064], [1.238, 7.272, 23.329], [3.472, 4.67, 20.066], [6.489, 8.569, 23.698], [9.677, 7.345, 19.836], [4.737, 8.525, 21.742], [6.484, 0.88, 23.747], [1.143, 7.888, 19.795], [1.206, 3.4, 14.739], [2.75, 9.127, 17.22], [6.315, 2.621, 17.856], [5.149, 6.464, 18.014], [2.802, 6.516, 14.826], [1.027, 6.257, 16.042], [9.726, 6.159, 11.832], [10.3, 2.328, 14.44], [6.86, 10.23, 14.023], [10.28, 7.141, 16.836], [3.177, 7.414, 16.782], [0.291, 9.044, 13.967], [9.379, 10.435, 14.959], [9.494, 7.866, 15.286], [4.693, 4.333, 13.941], [5.712, 1.062, 15.204], [3.937, 3.952, 17.642], [1.184, 7.151, 13.524], [1.183, 3.564, 16.57], [8.525, 1.264, 12.836], [7.398, 3.345, 16.654], [2.333, 1.728, 15.074], [0.319, 9.112, 11.874]]}, "structure_after_r2SCAN": {"cell_angstrom": [10.5, 10.5, 29.0], "elements": "O O O Si O O Si O O Si Si Si O O Si Si O Si O Si O Si Si Si O O Si O Si O O O Si Si O O Si O O Si O O Si O O O O O O O O O O Si O Si Si O O Si O O O O O O O O Si O O O O O O O Hf Hf Hf Hf Hf Hf O Hf O Hf O O O O Hf O Hf O O O Hf O O Hf O O O O O O Hf Hf O O O O Hf Hf O O O O O O O O O O Hf O O O O O Hf Hf Hf Hf O Hf O Hf O O O O O Hf Ti Ti O O Yb O O O O Ti O Yb O O Ti Ti O O O O Ti O O", "tags": "10010000100000111011110111110010001010000100001011110011000110000111010121122221211111121222112222112211111121212121211121222121221122221212122111111111111111111111111", "positions_angstrom": [[2.088, 10.337, 12.971], [1.394, 6.51, 7.504], [8.62, 4.161, 5.247], [0.703, 5.9, 12.44], [8.257, 10.079, 8.786], [5.277, 7.773, 5.719], [3.845, 8.242, 6.286], [9.301, 0.424, 6.685], [2.928, 8.256, 11.399], [4.896, 7.31, 8.997], [1.675, 0.043, 8.872], [8.517, 4.153, 8.375], [9.757, 8.275, 7.418], [2.667, 0.768, 7.835], [7.32, 9.045, 9.899], [9.082, 1.365, 14.273], [6.719, -0.006, 16.458], [6.628, 7.547, 6.572], [4.218, 6.364, 10.091], [1.877, 9.492, 11.531], [4.216, 2.14, 10.174], [5.9, 6.276, 16.398], [4.367, 3.67, 6.29], [7.24, 0.357, 12.463], [4.947, 5.721, 15.198], [8.098, 7.637, 10.176], [9.172, 6.444, 10.295], [1.892, 5.784, 11.313], [2.022, 5.938, 6.122], [6.277, 7.185, 8.139], [7.483, 9.833, 11.292], [3.202, 4.806, 6.155], [3.911, 0.792, 6.825], [8.727, 9.536, 7.336], [6.443, 2.738, 9.779], [3.847, 7.892, 7.89], [2.895, 0.24, 14.323], [3.892, 2.138, 5.867], [4.679, 3.568, 7.879], [0.535, 7.675, 8.225], [0.061, 2.708, 6.416], [4.458, 0.248, 14.017], [7.195, 4.681, 5.917], [7.486, 8.92, 6.505], [1.434, 8.998, 8.468], [0.747, 5.16, 5.405], [2.379, 9.452, 15.248], [3.81, 9.864, 6.044], [-0.001, 6.946, 9.537], [7.902, 2.066, 15.166], [5.693, 8.668, 9.793], [3.042, 4.187, 14.337], [7.202, 4.192, 7.455], [10.064, 4.243, 6.066], [6.562, 7.636, 15.886], [3.283, 6.648, 11.437], [5.148, 2.332, 8.807], [7.341, 6.294, 5.856], [0.371, 0.977, 8.671], [5.492, 2.551, 11.148], [2.187, 0.073, 10.386], [2.702, 7.331, 5.532], [9.688, 4.899, 7.518], [8.979, 2.593, 8.491], [5.714, 4.137, 5.439], [0.649, 4.605, 13.416], [5.208, 3.794, 12.135], [8.496, 5.06, 9.728], [9.943, 1.676, 7.54], [4.009, 6.248, 12.825], [5.21, 1.019, 7.821], [6.041, 1.372, 12.101], [10.01, 0.824, 23.525], [1.925, 0.37, 17.531], [1.812, 2.65, 18.735], [1.261, 3.217, 21.51], [3.013, 4.634, 21.991], [1.261, 1.972, 23.097], [8.267, 7.216, 23.1], [0.252, 3.838, 18.342], [6.513, 4.635, 21.99], [8.148, 2.351, 19.486], [8.002, 0.497, 18.677], [8.314, 5.814, 19.137], [4.522, 9.288, 18.005], [2.93, 2.157, 17.064], [4.079, 1.587, 18.804], [8.272, 8.466, 21.518], [7.007, 5.093, 16.627], [1.262, 5.745, 21.71], [10.014, 9.88, 22.003], [1.264, 8.466, 21.517], [1.263, 0.764, 19.406], [8.734, 8.618, 17.408], [10.017, 8.513, 23.48], [3.012, 8.515, 23.473], [8.262, 1.969, 23.095], [3.01, 3.267, 23.466], [7.05, 7.347, 19.324], [3.163, 5.632, 18.163], [10.011, 3.265, 23.471], [4.762, 0.496, 21.707], [9.393, 5.683, 17.458], [9.658, 4.517, 19.908], [6.318, 9.612, 19.832], [2.545, 9.754, 19.915], [5.807, 0.516, 18.297], [5.091, 7.974, 19.402], [4.764, 5.749, 21.702], [6.284, 1.78, 20.001], [6.51, 3.266, 23.461], [3.175, 7.237, 19.472], [3.01, 9.883, 22.0], [8.386, 9.07, 19.286], [3.017, 6.072, 23.519], [6.771, 4.441, 19.759], [8.264, 0.493, 21.711], [4.523, 1.006, 16.46], [1.244, 5.674, 18.659], [5.581, 2.956, 14.825], [3.012, 0.826, 23.522], [1.071, 8.347, 17.685], [1.26, 0.494, 21.712], [4.76, 3.222, 21.507], [6.512, 9.884, 21.999], [10.114, 1.966, 19.515], [6.514, 6.072, 23.518], [8.838, 3.219, 17.662], [8.268, 3.217, 21.509], [8.265, 5.746, 21.707], [7.9, 9.061, 15.642], [4.973, 3.281, 19.367], [4.761, 1.972, 23.091], [4.765, 7.219, 23.097], [10.013, 6.07, 23.523], [10.014, 4.632, 21.995], [10.279, 9.764, 19.869], [1.264, 7.217, 23.102], [3.494, 4.613, 19.871], [6.515, 8.514, 23.471], [9.684, 7.271, 19.607], [4.763, 8.471, 21.515], [6.51, 0.826, 23.52], [1.151, 7.757, 19.612], [1.285, 3.349, 14.61], [2.777, 9.069, 17.12], [6.362, 2.555, 17.7], [5.154, 6.421, 17.874], [2.843, 6.475, 14.705], [1.079, 6.191, 15.908], [9.726, 6.139, 11.805], [10.395, 2.25, 14.309], [6.929, 10.175, 13.93], [10.294, 7.086, 16.67], [3.212, 7.357, 16.64], [0.337, 8.995, 13.857], [9.433, 10.38, 14.851], [9.499, 7.799, 15.107], [4.775, 4.313, 13.866], [5.763, 1.008, 15.086], [3.961, 3.898, 17.469], [1.234, 7.114, 13.412], [1.216, 3.509, 16.444], [8.585, 1.235, 12.735], [7.414, 3.317, 16.49], [2.411, 1.667, 14.955], [0.349, 9.089, 11.771]]}, "run_times": ["melt and quench of 2 cells with the learned potential PET-MAD, 64 runs (167 atoms): 2,597 to 5,814 s each on 4 vCPUs (AMD EPYC, Intel Xeon).", "r²SCAN relaxation in VASP, 128 runs (167 atoms): 1,083 to 16,173 s each on 16 vCPUs (AMD EPYC, Intel Xeon).", "HSE06 single point in VASP, 4 runs (167 atoms): 1,856 to 2,210 s each on 16 vCPUs (AMD EPYC, Intel Xeon)."]}